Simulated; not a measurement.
{"formula": "AuAsSe", "space_group": "Pca2_1", "property": "Seebeck coefficient against doping and temperature", "of": {"carriers": "electrons"}, "method": {"name": "Boltzmann equation at a constant relaxation time, on r²SCAN's bands with spin–orbit coupling and without rVV10", "program": "The DFT code and BoltzTraP2 26.3.1", "known_error": "In our tests on 18 doped crystals with gaps under 1 eV in r²SCAN, it missed 76 measured coefficients by 24 μV/K in the median, and nine in ten by under 100. Our checks add no k-points between the lines that a note describes, so a value can occasionally be off by several times what they show, above all where many bands cross near an edge, as in a supercell."}, "notes": ["The undoped values hang on the gap, and the coefficient above all on the assumption that electrons and holes have the same relaxation time. At 300 K they hold only for a perfect crystal, since a real one's defects can outnumber so few carriers.", "Each mass is that of one parabolic band with as many electrons and the same conductivity or Seebeck coefficient. Those are of the electrons alone, and count the undoped crystal's own among them.", "The values without an axis are for grains of all orientations side by side.", "While one sign of carrier conducts, the coefficient depends on how the relaxation time changes with energy, and not on its length. The second set of values has scattering in proportion to the density of states, which in doped crystals missed measurements by more, nearly always falling short, and sometimes had the wrong sign.", "Doping only moves the Fermi level in the static crystal's bands, which is crude at 10²¹ per cm³. Phonon drag and polarons are left out, and whether the crystal can be so doped or so heated isn't calculated.", "The remaining notes are on the crystal's structure and ground state.", "The crystal lies 16 meV per atom above another structure of this formula, one from our own calculations in space group Pbca."], "caution": "Some of these results are doubtful; see the notes after them.", "values": {"net_doping_per_cm3": [1e+18, 1e+19, 1e+20, 1e+21], "seebeck_coefficient_microvolt_per_K": {"300 K": [-422, -230, -78, -30], "600 K": [-259, -313, -144, -62], "900 K": [-55, -200, -199, -92]}, "seebeck_coefficient_with_scattering_by_density_of_states_microvolt_per_K": {"300 K": [-373, -184, -41, 15], "600 K": [-365, -260, -85, 20], "900 K": [-220, -242, -124, 10]}, "seebeck_coefficient_by_axis_microvolt_per_K": {"a": {"300 K": [-418, -225, -73, -11], "600 K": [-102, -298, -133, -39], "900 K": [136, -56, -177, -79]}, "b": {"300 K": [-439, -248, -96, -43], "600 K": [-312, -345, -175, -81], "900 K": [-162, -280, -237, -110]}, "c": {"300 K": [-418, -225, -70, -22], "600 K": [-337, -305, -131, -48], "900 K": [-155, -246, -182, -77]}}, "conductivity_over_relaxation_time_1e18_per_ohm_m_s": {"300 K": [0.084, 0.83, 7.4, 43], "600 K": [0.14, 0.75, 6.7, 40], "900 K": [0.84, 1.1, 5.9, 36]}, "conductivity_over_relaxation_time_by_axis_1e18_per_ohm_m_s": {"a": {"300 K": [0.069, 0.67, 5.6, 22], "600 K": [0.13, 0.58, 4.9, 21], "900 K": [0.89, 0.94, 4.1, 20]}, "b": {"300 K": [0.052, 0.52, 5.8, 61], "600 K": [0.1, 0.57, 5.8, 56], "900 K": [0.66, 0.91, 5.7, 50]}, "c": {"300 K": [0.13, 1.3, 11, 46], "600 K": [0.19, 1.1, 9.3, 43], "900 K": [0.97, 1.4, 7.8, 39]}}, "undoped_seebeck_coefficient_microvolt_per_K": {"300 K": -134, "600 K": -58, "900 K": -32}, "undoped_seebeck_coefficient_with_scattering_by_density_of_states_microvolt_per_K": {"300 K": -594, "600 K": -320, "900 K": -213}, "undoped_seebeck_coefficient_by_axis_microvolt_per_K": {"a": {"300 K": 145, "600 K": 149, "900 K": 158}, "b": {"300 K": -111, "600 K": -122, "900 K": -142}, "c": {"300 K": -374, "600 K": -204, "900 K": -138}}, "undoped_conductivity_over_relaxation_time_1e18_per_ohm_m_s": {"300 K": 0.00053, "600 K": 0.11, "900 K": 0.83}, "undoped_conductivity_over_relaxation_time_by_axis_1e18_per_ohm_m_s": {"a": {"300 K": 0.00057, "600 K": 0.12, "900 K": 0.9}, "b": {"300 K": 0.00034, "600 K": 0.079, "900 K": 0.64}, "c": {"300 K": 0.00069, "600 K": 0.14, "900 K": 0.95}}, "undoped_carriers_of_each_sign_per_cm3": {"300 K": 3800000000000000.0, "600 K": 9.1e+17, "900 K": 7.7e+18}, "fermi_level_above_the_conduction_band_bottom_eV": {"300 K": [-0.06, 0.0, 0.12, 0.41], "600 K": [-0.16, -0.06, 0.1, 0.39], "900 K": [-0.17, -0.12, 0.05, 0.35]}, "conductivity_mass_in_electron_masses": {"300 K": [0.33, 0.34, 0.38, 0.66], "600 K": [0.38, 0.38, 0.42, 0.7], "900 K": [0.44, 0.45, 0.48, 0.78]}, "seebeck_mass_in_electron_masses": {"300 K": [0.57, 0.58, 0.58, 1.0], "600 K": [0.59, 0.6, 0.62, 1.1], "900 K": [0.66, 0.66, 0.7, 1.1]}, "highest_power_factor_over_relaxation_time_1e10_W_per_m_K2_s": {"300 K": 5.3, "600 K": 15, "900 K": 31}, "doping_at_that_power_factor_per_cm3": {"300 K": 3e+19, "600 K": 1e+21, "900 K": 1e+21}, "seebeck_coefficient_at_that_power_factor_microvolt_per_K": {"300 K": -142, "600 K": -62, "900 K": -92}, "with_a_coefficient_of_at_least_100_microvolt_per_K": {"highest_power_factor_over_relaxation_time_1e10_W_per_m_K2_s": {"600 K": 14, "900 K": 31}, "doping_at_that_power_factor_per_cm3": {"600 K": 1e+20, "900 K": 8e+20}, "seebeck_coefficient_at_that_power_factor_microvolt_per_K": {"600 K": -135, "900 K": -100}}, "gap_of_these_bands_eV": 0.44}, "structure": {"cell": {"a": 8.079, "b": 5.978, "c": 5.791}, "sites": [["Au", "4a", 0.0025, 0.2413, 0], ["As", "4a", 0.1003, 0.1348, 0.3932], ["Se", "4a", 0.0964, 0.6386, 0.1003]], "relaxed_in": "r²SCAN+rVV10", "starting_structure": "a calculated one from the Open Quantum Materials Database"}, "ground_state": {"method": "r²SCAN+rVV10", "program": "dft", "energy_above_hull_meV_per_atom": 16, "magnetic_order": "none"}, "notes_on_the_results": {"notes": ["The undoped crystal's own electrons and holes change the coefficient by 10 μV/K or more up to 10¹⁸ per cm³ at 600 K and up to 10¹⁹ at 900 K, and the second set's often at heavier doping and lower temperature too. Those values hang on the gap, and on giving electrons and holes the same relaxation time. r²SCAN usually makes a gap too narrow. HSE06 gives these bands a gap of 0.71 eV.", "The bands have a gap of 0.44 eV, against a gap of 0.46 eV without spin–orbit coupling.", "Within 0.3 eV of their bottom, the conduction bands have minima at a point near k = (0, 0.45, 0.32) (2 valleys) and at a point near k = (0, 0.5, 0.39) (2 valleys, 0.28 eV higher). Here k is in the reciprocal axes of the conventional cell. Valleys with a barrier of under 15 meV between them count as one. Where two bands cross, the interpolation can make the crossing look like a valley.", "The sums count the calculated bands' states within 1.2 eV of the band edges, with BoltzTraP2's limit on the Fermi function's argument (fd._FD_XMAX) set to 60. For the second set, our script finds the mean squared velocity at each energy in bins of 0.005 meV, on up to eight randomly shifted k-meshes.", "BoltzTraP2 interpolated the bands from 1,177 k-points that symmetry leaves distinct, and misses further points near the edges by about 2 meV. The crystal's lattice planes lie up to 8.1 Å apart, so each k-point near a band edge was put on a line of 12 across the zone, at right angles to those planes. As a check, the sums were repeated with lines of half as many, and with a Fourier series that is smoother from one line to the next, each time with other random shifts. That changes the given tables of Seebeck coefficients and conductivities by 5% or less, with a coefficient's size taken as at least 86 μV/K and at most 500.", "The highest power factor is sought among the dopings of 10¹⁷ to 10²¹ per cm³ that give the coefficient the carriers' own sign, and leave the Fermi level within 0.5 eV of the gap. At 600 and 900 K it is still rising at one of those limits. At 600 and 900 K its coefficient is under 100 μV/K in size, so the carriers' own conduction of heat would leave a poor thermoelectric.", "The remaining notes are on the crystal's structure and ground state.", "In r²SCAN+rVV10, a gap as narrow as this crystal's is often half the real one, or less."]}, "run_times": {"this_property": ["r²SCAN single point, 2 runs (12 atoms): 16 s (36 k-points) and 50 s (150 k-points) on 4 vCPUs (AMD EPYC).", "r²SCAN single point with band energies (12 atoms, 90 k-points, bands at 116 k-points): 23 s on 16 vCPUs (AMD EPYC).", "r²SCAN single point with band energies, 2 runs (12 atoms, 90 k-points): 26 s (bands at 10 k-points) and 34 s (bands at 31 k-points) on 4 vCPUs (AMD EPYC).", "r²SCAN+SOC single point with band energies, 4 runs (12 atoms, 72 k-points): from 42 s (bands at 36 k-points) to 2.6 min (bands at 129 k-points) on 16 vCPUs, summing to 7.1 min.", "r²SCAN+SOC single point with band energies, 4 runs (12 atoms, 72 k-points): from 3.0 min (bands at 187 k-points) to 13 min (bands at 188 k-points) on 16 vCPUs (Intel Xeon), summing to 27 min.", "BoltzTraP2, band interpolation and Boltzmann transport, 3 runs (12 atoms, 16 bands): from 16 s (1,177 irreducible k-points) to 28 s (1,032 irreducible k-points) on 4 vCPUs, summing to 65 s.", "BoltzTraP2, band interpolation and search for valleys (12 atoms, 16 bands, 433 irreducible k-points): 4 s on 4 vCPUs (AMD EPYC).", "Together these used 9.4 vCPU-hours."]}}